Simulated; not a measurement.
{"formula": "C22H15Cl2O6P", "space_group": "P1", "property": "Bader charges", "method": {"name": "r²SCAN+rVV10, with Bader's analysis of the density", "program": "our DFT code", "known_error": "In our tests on over 100 crystals, our DFT code's and VASP's mean charges of an element differed by 0.01 e in the median, and by about 0.3 e at most, in perchlorates, where our DFT code's match a calculation with all the electrons."}, "notes": ["Sites are numbered by element in the order of the structure's list, and are given only where an element's atoms differ by 0.05 e or more.", "A Bader charge is not an oxidation state: in a salt it's usually smaller, and in an alloy it also counts how the atoms share the space.", "Our own script averages the atoms' charges, and gives any maximum of the density on a bond between two like atoms of a non-metal or metalloid to those atoms.", "The remaining notes are on the crystal's structure and ground state.", "In a crystal of molecules, the gap in r²SCAN+rVV10 was typically 35 to 45% narrower than by G₀W₀ in our tests."], "structure": {"cell": {"a": 7.817, "b": 8.312, "c": 9.404, "alpha": 97.98, "beta": 110.21, "gamma": 111.32}, "sites": [["C", "1a", 0, 0, 0], ["C", "1a", 0.0001, 0.6453, 0.2061], ["C", "1a", 0.0702, 0.2239, 0.7336], ["C", "1a", 0.1172, 0.358, 0.8674], ["C", "1a", 0.1284, 0.1356, 0.4945], ["C", "1a", 0.168, 0.2722, 0.6354], ["C", "1a", 0.2582, 0.5357, 0.9032], ["C", "1a", 0.3094, 0.451, 0.6723], ["C", "1a", 0.3547, 0.5819, 0.8055], ["C", "1a", 0.45, 0.0469, 0.8492], ["C", "1a", 0.533, 0.0388, 0.0035], ["C", "1a", 0.5428, 0.0376, 0.748], ["C", "1a", 0.5673, 0.5421, 0.3384], ["C", "1a", 0.5999, 0.8625, 0.398], ["C", "1a", 0.6339, 0.4199, 0.3954], ["C", "1a", 0.6499, 0.7158, 0.4399], ["C", "1a", 0.7143, 0.0238, 0.061], ["C", "1a", 0.7221, 0.02, 0.8046], ["C", "1a", 0.7801, 0.4721, 0.5509], ["C", "1a", 0.7971, 0.7686, 0.5952], ["C", "1a", 0.8077, 0.015, 0.9604], ["C", "1a", 0.8636, 0.6467, 0.6525], ["H", "1a", 0.0421, 0.3266, 0.9445], ["H", "1a", 0.1292, 0.7441, 0.1972], ["H", "1a", 0.1559, 0.1112, 0.2978], ["H", "1a", 0.2937, 0.6374, 1.0084], ["H", "1a", 0.3092, 0.0586, 0.8069], ["H", "1a", 0.3841, 0.4849, 0.5954], ["H", "1a", 0.4659, 0.7192, 0.8334], ["H", "1a", 0.4535, 0.5045, 0.2182], ["H", "1a", 0.4537, 0.0405, 0.0778], ["H", "1a", 0.4758, 0.0424, 0.6278], ["H", "1a", 0.5715, 0.2828, 0.3196], ["H", "1a", 0.7797, 0.0159, 0.1803], ["H", "1a", 0.8304, 0.3752, 0.5933], ["H", "1a", 0.9779, 0.6855, 0.7723], ["H", "1a", 0.9546, 0.7061, 0.2873], ["P", "1a", 0.8689, 0, 0.6974], ["O", "1a", 0.0427, 0.9728, 0.4733], ["O", "1a", 0.0434, 0.9859, 0.8773], ["O", "1a", 0.1137, 0.0021, 0.1293], ["O", "1a", 0.1955, 0.207, 0.3966], ["O", "1a", 0.4804, 0.8556, 0.2715], ["O", "1a", 0.7084, 0.0152, 0.5221], ["Cl", "1a", 0.0702, 0.4815, 0.2775], ["Cl", "1a", 0.7915, 0.5471, 0.0136]], "relaxed_in": "r²SCAN+rVV10", "starting_structure": "a measured one from the Crystallography Open Database"}, "values": {"mean_charges_e": {"C": 0.14, "H": 0.14, "P": 3.01, "O": -1.26, "Cl": -0.26}, "charges_of_unlike_sites_e": {"C1": 1.66, "C2": 0.2, "C3": -0.6, "C4": -0.03, "C5": 1.67, "C6": 0.0, "C7": -0.03, "C8": -0.02, "C9": -0.01, "C10": -0.02, "C11": -0.01, "C12": -0.01, "C13": 0.0, "C14": 1.64, "C15": -0.01, "C16": -0.01, "C17": 0.0, "C18": -0.68, "C19": -0.02, "C20": -0.64, "C21": -0.04, "C22": 0.0, "H1": 0.07, "H2": 0.16, "H3": 0.66, "H4": 0.1, "H5": 0.09, "H6": 0.1, "H7": 0.07, "H8": 0.09, "H9": 0.11, "H10": 0.09, "H11": 0.08, "H12": 0.09, "H13": 0.08, "H14": 0.09, "H15": 0.15, "O1": -1.24, "O2": -1.31, "O3": -1.25, "O4": -1.23, "O5": -1.23, "O6": -1.33}, "mean_basin_volumes_Å3": {"C": 10.5, "H": 6.0, "P": 5.1, "O": 16.4, "Cl": 32.2}}, "ground_state": {"method": "r²SCAN+rVV10", "program": "our DFT code", "energy_above_hull_meV_per_atom": 253, "magnetic_order": "none"}, "notes_on_the_results": {"notes": ["The basins leave out 4% of the cell, where the density is under 0.001 electrons per bohr³.", "The remaining notes are on the crystal's structure and ground state.", "Its volume ends 5% smaller than in the measured structure from which it began. The calculation leaves out thermal and zero-point expansion."]}, "run_times": {"this_property": ["Our DFT code, r²SCAN+rVV10 single point with Bader charges (46 atoms, 80 k-points): 48 s on 16 vCPUs (AMD EPYC)."]}}